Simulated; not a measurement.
{"formula": "Ta3MoSe2S6", "space_group": "Imm2", "property": "magnetic ground state among collinear orders", "method": {"name": "r²SCAN+rVV10", "program": "dft", "known_error": "On metals with no moment on V to Ni or in an f shell in our tests, it told rightly whether a magnet has a net moment or is an antiferromagnet in 4 of 7, gave moments to 7 of 18 that have no magnetic order, and made weak magnets' moments several times too large. Its competing phases and elements may have used one too. Put on one zero, their energies agreed within 0.13 meV per atom in nine of ten, but about one magnetic run in fifty ended in another state."}, "notes": ["The moments are spins alone, and a site's is that within a sphere whose radius is about 0.4 of its atom's shortest bond.", "A label such as Ta2 counts that element's sites, in the structure's order.", "The magnetic orders were compared without spin–orbit coupling, which is strong on Ta, and can change which is lowest.", "r²SCAN+rVV10 can give a metal moments that are too large, or that the real one lacks, and can choose the wrong order."], "caution": "Some of these results are doubtful; see the notes after them.", "structure": {"cell": {"a": 3.326, "b": 24.745, "c": 5.762}, "sites": [["Ta", "2a", 0, 0, 0], ["Ta", "4d", 0, 0.2502, 0.0147], ["Mo", "2b", 0, 0.5, 0.0236], ["Se", "4d", 0, 0.0661, 0.3492], ["S", "4d", 0, 0.187, 0.6837], ["S", "4d", 0, 0.3128, 0.6825], ["S", "4d", 0, 0.4372, 0.3449]], "relaxed_in": "r²SCAN+rVV10", "starting_structure": "a calculated one, made by putting other elements into a structure from the Materials Project or the Crystallography Open Database and relaxing it with the learned potential PET-OMat"}, "values": {"magnetic_order": "antiferromagnetic", "kind_of_order_is_decided_in_this_method": true, "net_moment_μB_per_formula_unit": 0.0, "site_moments_μB": {"Ta2": [0.31, -0.31, 0.09, -0.09]}, "with_spin_orbit": {"sizes_of_spin_moments_μB": {"Ta": {"from": 0.02, "to": 0.3}}}, "without_it_on_the_same_k_points": {"sizes_of_spin_moments_μB": {"Ta": {"from": 0.01, "to": 0.31}}}, "list_of_orders": [{"order": "the ground state's order (spins opposed in all of the Ta2–Ta2 pairs at 5.76 Å)", "energy_meV_per_magnetic_atom": -26}, {"order": "spins opposed in all of the Mo–Mo pairs at 3.33 Å (0.1 μB on Ta and 0.3 μB on Mo)", "energy_meV_per_magnetic_atom": -6.2}, {"order": "another order (0.3 μB on Ta)", "energy_meV_per_magnetic_atom": -0.7}, {"order": "parallel spins (0.3 μB on Ta)", "energy_meV_per_magnetic_atom": 0}]}, "ground_state": {"method": "r²SCAN+rVV10", "program": "dft", "energy_above_hull_meV_per_atom": 0}, "notes_on_the_results": {"notes": ["The values with spin–orbit coupling rest on a further run, with no atom moved and the spins started along c. All the others leave it out. A first run with the coupling lost most or all of the spin moments, or their order, so the values with it are from a repeat, which used direct minimisation and ended lower in energy.", "By their coarse meshes of k-points, the list's energies can be several meV off.", "Spins are parallel out to 3.33 Å, and opposed in all of the Ta2–Ta2 pairs at 5.76 Å and in 2/3 at 6.65 Å. The spins form alternating (011) layers, 5.6 Å apart.", "This is the lowest state found from 16 collinear starts. The list's distances and energies, per magnetic atom, are from rougher runs with fewer k-points, on the structure relaxed from parallel spins. With the two compared states relaxed and with the full k-points, this state lies 33 meV per magnetic atom below parallel spins. The list leaves out the state without moments, which lies at +31. The atoms that count as magnetic here are 1/3 of the Ta."]}}